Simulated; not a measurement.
{"formula": "W3MoTe6Se2", "space_group": "P-6m2", "property": "band gap under pressure", "method": {"name": "r²SCAN+rVV10, from cells of slightly less and more volume with the shape and atoms relaxed, at 0 K", "program": "dft", "known_error": "In our tests of r²SCAN on nine mostly stiff crystals without moments, the gap's dE/d ln V was on average 1.0 eV from the measured one and its dE/dP 7 meV per GPa, though a soft crystal's error per GPa can be many times that."}, "notes": ["Its molecules, chains or layers are only weakly bound to one another, so the modulus, and any slope per GPa, is rough.", "The remaining notes are on the crystal's structure and ground state.", "With spin–orbit coupling a gap in r²SCAN+rVV10 is usually too narrow, so it needn't be nearer the real one than the gap without."], "caution": "Some of these results are doubtful; see the notes after them.", "values": {"gap_slope_with_pressure_meV_per_GPa": 28.9, "gap_slope_with_log_volume_eV": -1.02, "least_direct_gap_slope_with_log_volume_eV": -1.02, "hydrostatic_bulk_modulus_GPa": 35.3}, "structure": {"cell": {"a": 3.478, "c": 27.865}, "sites": [["W", "1a", 0, 0, 0], ["W", "2h", "1/3", "2/3", 0.2572], ["Mo", "1b", 0, 0, 0.5], ["Te", "2g", 0, 0, 0.1918], ["Te", "2g", 0, 0, 0.3227], ["Te", "2h", "1/3", "2/3", 0.0654], ["Se", "2h", "1/3", "2/3", 0.4424]], "relaxed_in": "r²SCAN+rVV10", "starting_structure": "a calculated one from the Alexandria database"}, "ground_state": {"method": "r²SCAN+rVV10", "program": "dft", "energy_above_hull_meV_per_atom": 59, "band_gap_eV": 0.15, "band_gap_with_spin_orbit_eV": 0.0, "magnetic_order": "none"}, "notes_on_the_results": {"notes": ["With 1% less and more volume (steps of 0.01 in ln V), and the shape and atoms relaxed, the pressure changes by +0.37 and −0.33 GPa, which is a bulk modulus of 35.3 GPa. Each 1% of volume changes a by 0.15% and c by 0.71%.", "The r²SCAN+rVV10 gap changes by +11 meV when squeezed and by −10 meV when stretched, so dE/d ln V is −1.02 eV and dE/dP is 28.9 meV per GPa.", "The gap stays direct, so the least direct gap has nearly the same slope.", "Spin–orbit coupling closes the gap in r²SCAN+rVV10, so these values, which leave it out, may be far off.", "The remaining notes are on the crystal's structure and ground state.", "In r²SCAN+rVV10, a gap as narrow as this crystal's is often half the real one, or less."]}, "run_times": {"this_property": ["r²SCAN+rVV10 relaxation in a fixed cell, 5 runs (12 atoms, 242 k-points): from 9 s (1 step) to 57 s (4 steps) on 16 vCPUs, summing to 2.2 min.", "r²SCAN+rVV10 single point with band energies, 3 runs (12 atoms, 162 k-points, bands at 63 k-points): 16 to 25 s each on 16 vCPUs (Intel Xeon), summing to 57 s.", "Together these used 51 vCPU-minutes."]}}